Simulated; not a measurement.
{"formula": "CaLa2BiO6", "space_group": "R3", "property": "a calculation that gave no result", "of": {"calculation": "a fit to the energies of spin orders", "settings": {"transition": "Néel"}}, "method": {"name": "a fit to the energies of spin orders, for the crystal as relaxed in r²SCAN", "program": "The DFT code for the ground state"}, "notes": ["The remaining notes are on the crystal's structure and ground state.", "r²SCAN can choose the wrong magnetic order, or give one to a crystal that really has none."], "caution": "The crystal's structure or ground state is in some doubt; see the notes after the results.", "structure": {"cell": {"a": 6.061, "c": 15.104}, "sites": [["Ca", "3a", 0, 0, 0], ["La", "3a", 0, 0, 0.2275], ["La", "3a", 0, 0, 0.7276], ["Bi", "3a", 0, 0, 0.5043], ["O", "9b", 0.0239, 0.7328, 0.6024], ["O", "9b", 0.0293, 0.3048, 0.1062]], "relaxed_in": "r²SCAN", "starting_structure": "a calculated one from the Alexandria database"}, "ground_state": {"method": "r²SCAN", "program": "dft", "energy_above_hull_meV_per_atom": 97, "magnetic_order": "antiferromagnetic", "kind_of_order_is_decided_in_this_method": false}, "notes_on_the_results": {"notes": ["The calculation in r²SCAN gave no ordering temperature. The couplings were to be fitted to the energies of collinear orders. 13 runs were made, in cells of up to 20 atoms, of which 8 are left out, for moments that changed their sizes or directions. The k-meshes have 60 to 125 points. That leaves too few to fix the couplings, so there are no values. Spins that turn over or change size with their order don't follow a Heisenberg model.", "The remaining notes are on the crystal's structure and ground state.", "The magnetic order is undecided, since the lowest states are too close to rank with confidence.", "The gap depends on the order: in r²SCAN and on the same k-points, another state, with a net moment of 1.0 μB per formula unit, has a gap that is 0.27 eV narrower.", "Where a spin is spread over several atoms, as here, the gap in r²SCAN was typically about half of HSE06's in our tests.", "By the formula's charges, its Bi has a partly filled s shell, so in the real crystal those ions may split into two valences, and have no moments. In our tests the lowest forms of BaBiO₃, SrBiO₃ and BiO₂ had two Bi sites and no moments."]}, "run_times": {"this_calculation": ["r²SCAN single point, 11 runs (spin-polarised): from 10 s (20 atoms, 64 k-points) to 27 s (20 atoms, 60 k-points) on 16 vCPUs, summing to 3.5 min.", "r²SCAN single point, 2 runs (10 atoms, 5×5×5 k-mesh, spin-polarised): 27 s each on 4 vCPUs (Intel Xeon).", "Together these used 59 vCPU-minutes."]}}